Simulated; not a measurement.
{"formula": "AuZn2Ga", "space_group": "P2_1/m", "property": "electric field gradients and quadrupole couplings", "method": {"name": "r²SCAN", "program": "dft", "known_error": "These runs use's own PAW data, which differ from the ground state's."}, "notes": ["The gradients are for atoms at rest. Vzz is the tensor's principal value of largest size. A coupling is the size of eQVzz/h, for the isotope's tabulated quadrupole moment Q (Stone, IAEA, INDC(NDS)-0833, 2021).", "Spin–orbit coupling is left out, which can move the gradients at and beside Au. In our tests it moved some heavy elements' by next to nothing, and Bi's in Bi₂Se₃ by over half."], "caution": "Some of these results are doubtful; see the notes after them.", "structure": {"cell": {"a": 3.357, "b": 8.488, "c": 4.791, "beta": 103.18}, "sites": [["Au", "2e", 0.1683, 0.25, 0.4598], ["Zn", "4f", 0.3479, 0.5204, 0.7337], ["Ga", "2e", 0.7801, 0.25, 0.9129]], "relaxed_in": "r²SCAN", "starting_structure": "a calculated one from the Alexandria database"}, "values": {"sites": {"Au": {"Vzz_1e21_V_per_m2": 20.3, "asymmetry": 0.64, "Vzz_axis": "at 69° to its shortest bond (to Ga)", "isotope": "197Au", "quadrupole_coupling_size_MHz": 269, "highest_NQR_line_MHz": 143}, "Zn": {"Vzz_1e21_V_per_m2": 5.18, "asymmetry": 0.24, "isotope": "67Zn", "quadrupole_coupling_size_MHz": 15.3, "highest_NQR_line_MHz": 4.54}, "Ga": {"Vzz_1e21_V_per_m2": 6.66, "asymmetry": 0.79, "isotope": "69Ga", "quadrupole_coupling_size_MHz": 27.6, "highest_NQR_line_MHz": 15.1}}}, "ground_state": {"method": "r²SCAN", "program": "dft", "energy_above_hull_meV_per_atom": 80, "magnetic_order": "none"}, "notes_on_the_results": {"notes": ["By Löwdin's projections in the DFT code, Au's d orbitals hold 9.68 electrons, and dxy + dx²−y² − (dxz + dyz)/2 − dz² is −0.04, with z along the axis of Vzz. These counts move charge from anions to cations, so they compare only between sites with like neighbours, and to about 0.03 electron. A positive imbalance makes Vzz more positive, but uneven p orbitals, which aren't counted, often outweigh it.", "The gradient at Au is less sure than the known error says. Those of linear gold(I) were 11 to 38% too small, and those of square-planar gold(III) up to 1.9 mm/s off, most of all where the measured one is near zero.", "At Zn and Ga, a coarser mesh of k-points may change the gradient by up to a quarter, or by 0.04 × 10²¹ V/m² where it is small."]}, "run_times": {"this_property": ["r²SCAN single point with electric field gradients (8 atoms, 3,024 k-points): 28 s on 16 vCPUs (Intel Xeon).", "r²SCAN single point with electric field gradients on a coarser k-mesh as a check (8 atoms, 1,400 k-points): 61 s on 4 vCPUs (Intel Xeon).", "r²SCAN single point (8 atoms, 650 k-points): 15 s on 16 vCPUs (AMD EPYC).", "Together these used 16 vCPU-minutes."]}}